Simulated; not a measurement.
{"formula": "SrZn2O3", "space_group": "Immm", "property": "lattice thermal conductivity", "of": {"temperature_K": 300}, "method": {"name": "the phonons' Boltzmann equation with three-phonon, four-phonon and isotope scattering, and wave-like tunnelling between branches, on forces from r²SCAN", "program": "The DFT code, phono3py 4.13 and FourPhonon 1.3, with our own scripts for the force constants", "known_error": "In our test of r²SCAN near 300 K on 7 crystals with such strongly damped phonons, it was typically a factor of 1.4 from the measured value, and mostly too low."}, "notes": ["The crystal is taken as perfectly ordered, and any mixing of its elements on one kind of site, as in a solid solution, would usually lower the conductivity, and greatly if their masses differ widely.", "The conductivity is a mean over directions, for the perfect lattice as it is at 0 K, whether or not that survives to this temperature.", "The force constants were fitted to the forces in 156 randomly displaced supercells, with Born charges found by perturbation theory with r²SCAN.", "The strongest bonds set the cubic forces' share, which says little of a loosely held atom.", "The carriers' medians are weighted by the heat that each mode carries, and that of the free path needn't be the product of the other two. These medians follow whichever modes still carry the heat, so more scattering can raise them.", "Branches are counted from the lowest at each wavevector.", "The phonons' mesh has 1,950 wavevectors, and a listed mode's share of the heat is that of all its equivalent wavevectors together. The modes nearest Γ also stand for the longer waves that the mesh misses, so their shares, and those of the lowest frequencies, depend on the mesh.", "Tunnelling between branches is in the conductivity, and is left out of the shares of the heat and of the medians.", "An element's sites are numbered in the order in which the structure lists them.", "Wavevectors q are in the reciprocal axes of the conventional cell.", "The remaining notes are on the crystal's structure and ground state.", "The gap of an oxide of Zn, Cd, In or tetravalent Sn in r²SCAN is often half the real one."], "caution": "Some of these results are doubtful; see the notes after them.", "structure": {"cell": {"a": 3.322, "b": 4.261, "c": 10.433}, "sites": [["Sr", "2a", 0, 0, 0], ["Zn", "4i", 0, 0, 0.3119], ["O", "2c", 0.5, 0.5, 0], ["O", "4j", 0.5, 0, 0.1986]], "relaxed_in": "r²SCAN", "starting_structure": "a calculated one from the Open Quantum Materials Database"}, "values": {"conductivity_W_per_m_K": 4.6, "conductivity_by_axis_W_per_m_K": {"a": 4.5, "b": 5.1, "c": 4.2}, "isotopically_pure_conductivity_W_per_m_K": 4.6, "conductivity_in_100_nm_grains_W_per_m_K": 3.5, "conductivity_by_axis_within_one_100_nm_grain_W_per_m_K": {"a": 3.8, "b": 3.7, "c": 2.9}, "frequency_below_which_heat_is_carried_in_100_nm_grains_cm-1": {"50%": 93, "90%": 295}, "percent_of_heat_by_the_lowest_three_branches_in_100_nm_grains": 59, "lattice_thermal_diffusivity_mm2_per_s": 1.6, "isochoric_heat_capacity_MJ_per_m3_K": 2.87, "heat_carriers": {"median_free_path_nm": 16, "median_speed_km_per_s": 3.1, "median_lifetime_ps": 5.0, "percent_of_heat_capacity_that_carries_half_the_heat": 0.96}, "frequency_below_which_heat_is_carried_cm-1": {"50%": 69, "90%": 251}, "percent_of_heat_by_frequency_cm-1": {"0 to 50": 34, "50 to 100": 31, "100 to 150": 11, "150 to 200": 9, "200 to 250": 4, "250 to 300": 3, "300 to 350": 3, "over 350": 4}, "percent_of_heat_by_branch": {"1": 14, "2": 34, "3": 22, "4": 3, "5": 2, "6": 5, "7 to 18": 20}, "modes_that_carry_the_most_heat": [{"branch": 2, "at": "q = (0, 1/13, 0)", "equivalent_wavevectors": 2, "frequency_cm-1": 23, "speed_km_per_s": 3.7, "lifetime_ps": 160, "percent_of_heat": 5.1}, {"branch": 2, "at": "q = (0, 0, 1/5)", "equivalent_wavevectors": 2, "frequency_cm-1": 24, "speed_km_per_s": 3.6, "lifetime_ps": 140, "percent_of_heat": 4.8}, {"branch": 3, "at": "q = (0, 1/13, 1/5)", "equivalent_wavevectors": 4, "frequency_cm-1": 58, "speed_km_per_s": 6.5, "lifetime_ps": 18, "percent_of_heat": 3.2}, {"branch": 3, "at": "q = (0, 0, 1/5)", "equivalent_wavevectors": 2, "frequency_cm-1": 43, "speed_km_per_s": 6.6, "lifetime_ps": 22, "percent_of_heat": 2.5}, {"branch": 3, "at": "q = (1/15, 0, 0)", "equivalent_wavevectors": 2, "frequency_cm-1": 37, "speed_km_per_s": 5.5, "lifetime_ps": 27, "percent_of_heat": 2.2}, {"branch": 3, "at": "q = (1/15, 1/13, 1/5)", "equivalent_wavevectors": 8, "frequency_cm-1": 66, "speed_km_per_s": 5.7, "lifetime_ps": 7.3, "percent_of_heat": 1.9}, {"branch": 2, "at": "q = (1/15, 1/13, 1/5)", "equivalent_wavevectors": 8, "frequency_cm-1": 37, "speed_km_per_s": 3.3, "lifetime_ps": 19, "percent_of_heat": 1.6}, {"branch": 3, "at": "q = (1/15, 0, 1/5)", "equivalent_wavevectors": 4, "frequency_cm-1": 53, "speed_km_per_s": 5.6, "lifetime_ps": 11, "percent_of_heat": 1.6}], "heat_capacity_weighted_anharmonic_linewidth_percent_of_frequency": 5.0, "cubic_forces_at_classical_thermal_displacements_percent_of_harmonic": 19, "four_phonon_percent_of_heat_carrying_phonons_scattering": 11, "tunnelling_percent_of_conductivity": 10}, "ground_state": {"method": "r²SCAN", "program": "dft", "energy_above_hull_meV_per_atom": 33, "magnetic_order": "none"}, "notes_on_the_results": {"notes": ["The conductivity would be 12% higher without four-phonon scattering, and unchanged in the relaxation-time approximation.", "Our own correction for the longest sound waves, which phono3py's mesh samples poorly, gives 12% of the conductivity.", "The grains' walls are taken to scatter every phonon. The conductivity in grains includes 0.44 W/(m K) of tunnelling, which was calculated again with the walls' scattering added to the modes' widths. The values by axis within one grain include tunnelling.", "Tunnelling isn't calculated again for the mean values without four-phonon scattering and with one isotope of each element, but is held at 0.44 W/(m K).", "By the fitted force constants, the lowest optical mode at Γ is 96 cm⁻¹, moving the atoms mostly along a, with 45% of its kinetic energy on Sr, 32% on Zn and 22% on O (16% on O1); and the lowest mode of the waves that double the cell, at the zone-boundary point q = (0, 0, 1), is 66 cm⁻¹, moving the atoms mostly along a, with 66% of its kinetic energy on Sr and 28% on O (28% on O1). A mode can be low because its atoms are heavy, so these shares needn't show which atom is held most loosely.", "At 300 K its phonons are strongly damped. Heat then also shifts their frequencies, which is left out, and can change the value by a third or more.", "A separate calculation of its harmonic spectrum, by frozen waves, found no imaginary mode at its own wavevectors.", "The remaining notes are on the crystal's structure and ground state.", "The crystal's relaxation began in space group Pmmn with 12 atoms in the primitive cell, and ended within 0.03 Å of the higher symmetry of space group Immm."]}, "run_times": {"this_property": ["Drawing of randomly displaced supercells: 1 s on 4 vCPUs (AMD EPYC).", "r²SCAN single point, 158 runs: from 7 s (18 atoms, 18 k-points) to 27 s (30 atoms, 18 k-points) on 4 vCPUs, summing to 41 min.", "r²SCAN single point, 2 runs (30 atoms, 36 k-points): 12 s each on 16 vCPUs (AMD EPYC).", "r²SCAN DFPT permittivity and Born charges with their ground state (6 atoms, 200 k-points, further k-points of its own for the field's response): 23 s on 4 vCPUs (AMD EPYC).", "phono3py and FourPhonon, phonon Boltzmann transport with three-phonon scattering and randomly sampled four-phonon processes, after a fit of force constants to given forces (6 atoms, 1,950 three-phonon q-points): 3.4 min on 16 vCPUs (AMD EPYC).", "Together these used 3.8 vCPU-hours."]}}